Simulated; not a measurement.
{"formula": "Li2VO2(PO4)", "space_group": "Pna2_1", "property": "band gap under pressure", "method": {"name": "r²SCAN, from cells of slightly less and more volume with the shape and atoms relaxed, at 0 K", "program": "dft", "known_error": "In our tests of r²SCAN on nine mostly stiff crystals without moments, the gap's dE/d ln V was on average 1.0 eV from the measured one and its dE/dP 7 meV per GPa, though a soft crystal's error per GPa can be many times that."}, "notes": ["The remaining notes are on the crystal's structure and ground state.", "In a chromate or an alkali metal's vanadate, the gap in r²SCAN can be too wide, as four were by 15 to 23% in our tests."], "caution": "Some of these results are doubtful; see the notes after them.", "structure": {"cell": {"a": 10.295, "b": 4.63, "c": 8.52}, "sites": [["Li", "4a", 0.0885, 0.0262, 0], ["Li", "4a", 0.1317, 0.5343, 0.2976], ["V", "4a", 0.1094, 0.481, 0.6792], ["P", "4a", 0.2181, 0.0827, 0.4809], ["O", "4a", 0.0121, 0.2992, 0.1501], ["O", "4a", 0.0489, 0.2564, 0.8064], ["O", "4a", 0.0817, 0.232, 0.4894], ["O", "4a", 0.2125, 0.7361, 0.1182], ["O", "4a", 0.215, 0.757, 0.49], ["O", "4a", 0.221, 0.6876, 0.8236]], "relaxed_in": "r²SCAN", "starting_structure": "a calculated one from the Materials Project"}, "values": {"gap_slope_with_pressure_meV_per_GPa": 8.9, "gap_slope_with_log_volume_eV": -0.6, "least_direct_gap_slope_with_log_volume_eV": -1.09, "hydrostatic_bulk_modulus_GPa": 67.5}, "ground_state": {"method": "r²SCAN", "program": "dft", "energy_above_hull_meV_per_atom": 4, "band_gap_eV": 3.55, "magnetic_order": "none"}, "notes_on_the_results": {"notes": ["With 2% less and more volume (steps of 0.02 in ln V), and the shape and atoms relaxed, the pressure changes by +1.42 and −1.28 GPa, which is a bulk modulus of 67.5 GPa. Each 1% of volume changes a by 0.47%, b by 0.31% and c by 0.22%.", "The r²SCAN gap changes by +12 meV when squeezed and by −12 meV when stretched, so dE/d ln V is −0.60 eV and dE/dP is 8.9 meV per GPa.", "The least direct gap changes by +22 meV when squeezed and by −22 meV when stretched, so its dE/d ln V is −1.09 eV and its dE/dP is 16.1 meV per GPa.", "A slope of under 1 eV in the volume is within the method's error, so even its sign is unsure."]}, "run_times": {"this_property": ["r²SCAN relaxation in a fixed cell, 6 runs (40 atoms, 96 k-points): from 32 s (2 steps) to 61 s (7 steps) on 16 vCPUs (AMD EPYC), summing to 4.6 min.", "r²SCAN single point with band energies, 3 runs (40 atoms, bands at 52 k-points): from 22 s (24 k-points) to 51 s (45 k-points) on 16 vCPUs (AMD EPYC), summing to 1.7 min.", "Together these used 1.7 vCPU-hours."]}}